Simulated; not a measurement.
{"title": "Infrared bands before and after a step. First ligand exchange, on AlN(10-10), with one NH₂ on each top Al and one H on each top N: MoO₂Cl₂ binds at N–H and loses Cl as HCl", "sort": "first ligand exchange", "process": "Steps of this sort occur in a precursor's half-cycle of atomic layer deposition. These molecules and this surface are one of many combinations that were calculated for comparison, and need not be a working process.", "equation": "N–H* + MoO₂Cl₂ → N–MoO₂Cl* + HCl", "notation": "A star marks what is bound to the surface.", "surface": "AlN(10-10), with one NH₂ on each top Al and one H on each top N", "molecules": ["MoO₂Cl₂, dichlorodioxomolybdenum", "HCl, hydrogen chloride"], "series": [{"series": "on several surfaces: MoO₂Cl₂ binds at X–H and loses Cl as HCl", "what_changes": "the surface", "here": "AlN(10-10), with one NH₂ on each top Al and one H on each top N"}], "method": {"structures": "The slab was cut from the bulk crystal, with 4 bilayers and the same ending on its back. That and the lowest 2 bilayers are held. The best arrangements from annealing with the learned potential PET-MAD-S were at most 0.01 eV lower in DFT. The cell has r²SCAN+rVV10's own lattice constants. A learned potential (or in a few steps a rule) proposed the step's product, and r²SCAN+rVV10 in our DFT code relaxed it and the surface before the step. Lower forms may exist. The periodic cell is 10.56 by 9.95 Å at 118°, with about 10 Å of vacuum along z. For this record each method relaxed all but the 72 held atoms again, in that same cell, by our quasi-Newton optimiser on VASP's forces, to 0.015 eV/Å unless a doubt says otherwise.", "dft": "Plane-wave PAW DFT in VASP 6.6.1, with a cutoff of 520 eV, the Γ point alone, Gaussian smearing of 0.01 eV, a dipole correction, and no spin unless a note says so. A value is r²SCAN+rVV10's unless it names another method.", "vibrations": "Each method's force constants are from central differences of its forces, at ±0.03 Å, or ±0.015 Å for an H on C, N, O, F or another H. Only the atoms whose positions are listed move: the added and the reacting groups, some other groups whose bond to H the step stretches, shortens or turns, and some of the atoms that hold them. The others are held in place, and atoms that a translation of the slab relates share their constants.", "bands": "A band gathers nearby modes with one assignment, and gives their summed intensity and their mean wavenumber, weighted by the intensities of r²SCAN+rVV10's modes. Another method's modes, and those with every moving H replaced by D, are matched by overlap, and left out where that is poor. Modes under 300 cm⁻¹ aren't given, nor the slab's own, nor most that are dark because like groups move out of phase. A band's coupling is the kinetic energy that the held neighbours would have as free masses, as a share of its own. It's stated from 4%, where the band is less sure, and the band is left out from 8%, or from 30% for a ligand's own motion. Some that are given still lie among the slab's own phonons, and would mix with them.", "assignments": "Our code makes the assignments, by each bond's share of the potential energy and the bends' kinetic energies. Shares are rough for bends, and for bonds in a ring or a bridge, so a name with a share under half is unsure too. “On” lists a group's bonded neighbours, and a dash says nothing of a bond's order. Symmetric and antisymmetric compare a bridge's bonds to like atoms, and otherwise the like bonds of the atom that is named first. A skeletal bend changes the directions of the named atom's bonds to heavy atoms. Its share is scaled down above 1100 cm⁻¹, where such motion is mostly recoil. A group is called hydrogen-bonded if its H points towards a C, N, O or F within 2.2 Å, and weakly so within 2.6 Å. Those limits are 2.3 and 2.9 Å for a heavier chalcogen or halogen, and 1.8 and 2.05 Å for a hydride. A force constant is the Cartesian one between the bond's two atoms, along the bond, and not a valence one.", "intensities": "An intensity is the usual double-harmonic one, per mole of cells, for only the named directions of the field. The normal one is from the slope of the whole cell's dipole, so it includes the slab's screening, and is that for a field in the vacuum. That slope is found from the forces in fields of ±0.1 V/Å. The in-plane one sums both directions, from PBEsol's Born charges by perturbation theory, with no dipole correction. These are rough on so few k-points, and what their sum misses zero by is taken off the slab's own heavy atoms. ", "anharmonicity": "“With anharmonicity” is an estimate for stretches of H, which takes each bond as a Morse oscillator whose exponent is from DFT's forces at ±0.06 Å, with one exponent for all of a carbon's H. It's rough for hydrogen-bonded groups."}, "known_errors": ["Against 31 measured bands of groups on semiconductors, r²SCAN+rVV10's wavenumbers (with anharmonicity for stretches of H, and otherwise harmonic) are a median 0.6% off, or 12 cm⁻¹, with 12 too high. 30 are within 6%, and the worst is 7% off. Of 23 differences of 20 cm⁻¹ or more between like bands, 23 have the right sign, and their median error is 30%. That passed our marks, which were a median of 2.5%, nine in ten within 6%, four signs in five, and differences to 50%.", "Intensities weren't checked on surfaces. In 21 measured bands of 8 small gases, r²SCAN+rVV10's are a median 18% off, and lie between 0.7 and 1.6 times the measured ones, which are themselves unsure by 10 to 20%.", "The former's intensities of over 10 km/mol changed by a median of under 1% (at most 87%).", "The former's intensities of over 10 km/mol changed by a median 3% (at most 25%).", "Wavenumbers are unscaled, and are for this one structure at rest, with its periodic images moving in phase. Overtones, Fermi resonances, line widths, temperature, other conformers and sites, and coupling to groups that are held are all left out."], "before_the_step": {"moving_atoms": "Al₆N₇H₁₃", "modes_given": "40 of 78", "bands": [{"assignment": "antisymmetric N–H stretch of weakly hydrogen-bonded NH₂ on Al", "modes": 6, "harmonic_per_cm": {"r²SCAN+rVV10": 3554, "rev-vdW-DF2": 3443, "PBEsol": 3467}, "range_per_cm": [3554, 3558], "with_anharmonicity_per_cm": 3395, "harmonic_with_D_per_cm": 2612, "normal_intensity_km_per_mol": {"r²SCAN+rVV10": 1.8, "rev-vdW-DF2": 1.9, "PBEsol": 4.5}, "bond_Å": {"r²SCAN+rVV10": 1.013, "rev-vdW-DF2": 1.023, "PBEsol": 1.024}, "force_constant_eV_per_Å2": 41.3}, {"assignment": "symmetric N–H stretch of weakly hydrogen-bonded NH₂ on Al", "modes": 6, "harmonic_per_cm": {"r²SCAN+rVV10": 3444, "rev-vdW-DF2": 3328, "PBEsol": 3304}, "range_per_cm": [3444, 3458], "with_anharmonicity_per_cm": 3279, "harmonic_with_D_per_cm": 2496, "normal_intensity_km_per_mol": {"r²SCAN+rVV10": 1.6, "rev-vdW-DF2": 1.2, "PBEsol": 0.9}, "bond_Å": {"r²SCAN+rVV10": 1.015, "rev-vdW-DF2": 1.025, "PBEsol": 1.029}, "force_constant_eV_per_Å2": 40.4, "hydrogen_bond": "2.23 Å from H to N"}, {"assignment": "N–H stretch of weakly hydrogen-bonded NH on three Al", "at": "N92", "modes": 1, "harmonic_per_cm": {"r²SCAN+rVV10": 3297, "rev-vdW-DF2": 3173, "PBEsol": 3141}, "with_anharmonicity_per_cm": 3122, "harmonic_with_D_per_cm": 2407, "bond_Å": {"r²SCAN+rVV10": 1.029, "rev-vdW-DF2": 1.04, "PBEsol": 1.044}, "force_constant_eV_per_Å2": 36.1, "hydrogen_bond": "2.24 Å from H to N"}, {"assignment": "scissor of NH₂ on Al", "modes": 6, "harmonic_per_cm": {"r²SCAN+rVV10": 1558, "rev-vdW-DF2": 1518, "PBEsol": 1489}, "range_per_cm": [1558, 1591], "harmonic_with_D_per_cm": 1153}, {"assignment": "bend of NH on three Al", "at": "N92", "modes": 1, "harmonic_per_cm": {"r²SCAN+rVV10": 1000, "rev-vdW-DF2": 994, "PBEsol": 1001}, "harmonic_with_D_per_cm": 763, "normal_intensity_km_per_mol": {"r²SCAN+rVV10": 0.1, "rev-vdW-DF2": 0.0, "PBEsol": 0.0}}, {"assignment": "bend of NH on three Al", "at": "N92", "modes": 1, "harmonic_per_cm": {"r²SCAN+rVV10": 955, "rev-vdW-DF2": 946, "PBEsol": 942}, "harmonic_with_D_per_cm": 775, "normal_intensity_km_per_mol": {"r²SCAN+rVV10": 1.0, "rev-vdW-DF2": 0.6, "PBEsol": 0.4}}, {"assignment": "Al–N stretch of NH₂ on Al", "coupling_percent": 4, "modes": 1, "harmonic_per_cm": {"r²SCAN+rVV10": 764, "rev-vdW-DF2": 744}, "harmonic_with_D_per_cm": 728, "bond_Å": {"r²SCAN+rVV10": 1.829, "rev-vdW-DF2": 1.844, "PBEsol": 1.843}, "force_constant_eV_per_Å2": 15.4}, {"assignment": "rock of NH₂ on Al", "share_percent": 68, "modes": 6, "harmonic_per_cm": {"r²SCAN+rVV10": 730, "rev-vdW-DF2": 730, "PBEsol": 731}, "range_per_cm": [730, 756], "harmonic_with_D_per_cm": 545}, {"assignment": "Al–N stretch of NH₂ on Al", "mixed_with": "motion of the slab's own bonds (11%)", "modes": 5, "harmonic_per_cm": {"r²SCAN+rVV10": 718, "rev-vdW-DF2": 696, "PBEsol": 696}, "range_per_cm": [708, 722], "harmonic_with_D_per_cm": 693, "normal_intensity_km_per_mol": {"r²SCAN+rVV10": 0.2, "rev-vdW-DF2": 0.2, "PBEsol": 0.2}, "bond_Å": {"r²SCAN+rVV10": 1.829, "rev-vdW-DF2": 1.844, "PBEsol": 1.843}, "force_constant_eV_per_Å2": 15.4}, {"assignment": "antisymmetric Al–N stretch of NH on three Al", "at": "N92", "share_percent": 77, "coupling_percent": 4, "modes": 1, "harmonic_per_cm": {"r²SCAN+rVV10": 665, "rev-vdW-DF2": 656, "PBEsol": 655}, "normal_intensity_km_per_mol": {"r²SCAN+rVV10": 0.4, "rev-vdW-DF2": 0.3, "PBEsol": 0.4}, "bond_Å": {"r²SCAN+rVV10": 1.896, "rev-vdW-DF2": 1.902, "PBEsol": 1.9}, "force_constant_eV_per_Å2": 8.9}, {"assignment": "wag of NH₂ on Al", "share_percent": 69, "mixed_with": "torsion of NH₂ on Al (12%)", "coupling_percent": 4, "modes": 5, "harmonic_per_cm": {"r²SCAN+rVV10": 633, "rev-vdW-DF2": 632, "PBEsol": 631}, "range_per_cm": [605, 639], "harmonic_with_D_per_cm": 485, "normal_intensity_km_per_mol": {"r²SCAN+rVV10": 1.6, "rev-vdW-DF2": 3.7, "PBEsol": 8.0}}, {"assignment": "torsion of NH₂ on Al", "share_percent": 36, "mixed_with": "wag of NH₂ on Al (27%); rock of NH₂ on Al (19%)", "coupling_percent": 5, "modes": 1, "harmonic_per_cm": {"r²SCAN+rVV10": 622, "rev-vdW-DF2": 622, "PBEsol": 622}, "harmonic_with_D_per_cm": 481}], "strongest_left_out_for_their_coupling": ["wag of NH₂ on Al", "antisymmetric Al–N stretch of NH on three Al", "torsion of NH₂ on Al", "symmetric Al–N stretch of NH on three Al", "skeletal bend at NH on three Al"], "agreement": "rev-vdW-DF2's wavenumbers lie a mean 1.8% below r²SCAN+rVV10's, and it agrees on the order of 17 of 17 pairs of bands 20 to 200 cm⁻¹ apart. PBEsol's wavenumbers lie a mean 2.0% below r²SCAN+rVV10's, and it agrees on the order of 11 of 11 pairs of bands 20 to 200 cm⁻¹ apart."}, "after_the_step": {"moving_atoms": "Al₆MoN₇H₁₂O₂Cl", "modes_given": "40 of 87", "bands": [{"assignment": "antisymmetric N–H stretch of weakly hydrogen-bonded NH₂ on Al", "at": "N100 N106 N109 N112", "modes": 4, "harmonic_per_cm": {"r²SCAN+rVV10": 3529, "rev-vdW-DF2": 3417, "PBEsol": 3424}, "range_per_cm": [3517, 3559], "by_field_per_cm": {"normal": 3523, "in_plane": 3530}, "with_anharmonicity_per_cm": 3369, "harmonic_with_D_per_cm": 2595, "bond_Å": {"r²SCAN+rVV10": 1.015, "rev-vdW-DF2": 1.025, "PBEsol": 1.026}, "force_constant_eV_per_Å2": 40.8, "hydrogen_bond": "2.49 Å from H to Cl or N or O"}, {"assignment": "antisymmetric N–H stretch of weakly hydrogen-bonded NH₂ on Al and Mo", "at": "N97", "modes": 1, "harmonic_per_cm": {"r²SCAN+rVV10": 3462, "rev-vdW-DF2": 3356, "PBEsol": 3390}, "with_anharmonicity_per_cm": 3302, "harmonic_with_D_per_cm": 2544, "normal_intensity_km_per_mol": {"r²SCAN+rVV10": 1.0, "rev-vdW-DF2": 1.0, "PBEsol": 1.4}, "bond_Å": {"r²SCAN+rVV10": 1.021, "rev-vdW-DF2": 1.031, "PBEsol": 1.031}, "force_constant_eV_per_Å2": 38.9}, {"assignment": "symmetric N–H stretch of weakly hydrogen-bonded NH₂ on Al", "at": "N100 N106 N109 N112", "modes": 4, "harmonic_per_cm": {"r²SCAN+rVV10": 3439, "rev-vdW-DF2": 3327, "PBEsol": 3308}, "range_per_cm": [3433, 3471], "by_field_per_cm": {"normal": 3456, "in_plane": 3439}, "with_anharmonicity_per_cm": 3275, "harmonic_with_D_per_cm": 2492, "bond_Å": {"r²SCAN+rVV10": 1.016, "rev-vdW-DF2": 1.026, "PBEsol": 1.029}, "force_constant_eV_per_Å2": 40.1, "hydrogen_bond": "2.36 Å from H to Cl or N or O"}, {"assignment": "N–H stretch of NH on Al and Mo", "at": "N103", "modes": 1, "harmonic_per_cm": {"r²SCAN+rVV10": 3408, "rev-vdW-DF2": 3307, "PBEsol": 3335}, "with_anharmonicity_per_cm": 3248, "harmonic_with_D_per_cm": 2488, "normal_intensity_km_per_mol": {"r²SCAN+rVV10": 0.0, "rev-vdW-DF2": 0.0, "PBEsol": 0.0}, "bond_Å": {"r²SCAN+rVV10": 1.024, "rev-vdW-DF2": 1.033, "PBEsol": 1.034}, "force_constant_eV_per_Å2": 38.9}, {"assignment": "symmetric N–H stretch of weakly hydrogen-bonded NH₂ on Al and Mo", "at": "N97", "modes": 1, "harmonic_per_cm": {"r²SCAN+rVV10": 3375, "rev-vdW-DF2": 3267, "PBEsol": 3280}, "with_anharmonicity_per_cm": 3212, "harmonic_with_D_per_cm": 2444, "normal_intensity_km_per_mol": {"r²SCAN+rVV10": 0.2, "rev-vdW-DF2": 0.1, "PBEsol": 0.2}, "bond_Å": {"r²SCAN+rVV10": 1.022, "rev-vdW-DF2": 1.032, "PBEsol": 1.033}, "force_constant_eV_per_Å2": 38.2, "hydrogen_bond": "2.41 Å from H to N"}, {"assignment": "N–H stretch of hydrogen-bonded NH on three Al", "at": "N92", "modes": 1, "harmonic_per_cm": {"r²SCAN+rVV10": 3202, "rev-vdW-DF2": 3088, "PBEsol": 2995}, "with_anharmonicity_per_cm": 3004, "harmonic_with_D_per_cm": 2339, "bond_Å": {"r²SCAN+rVV10": 1.034, "rev-vdW-DF2": 1.044, "PBEsol": 1.052}, "force_constant_eV_per_Å2": 34.0, "hydrogen_bond": "1.82 Å from H to O"}, {"assignment": "scissor of NH₂ on Al", "at": "N100 N106 N109 N112", "share_percent": 78, "mixed_with": "scissor of NH₂ on Al and Mo (21%)", "modes": 5, "harmonic_per_cm": {"r²SCAN+rVV10": 1569, "rev-vdW-DF2": 1530, "PBEsol": 1503}, "range_per_cm": [1566, 1598], "by_field_per_cm": {"normal": 1567, "in_plane": 1572}, "harmonic_with_D_per_cm": 1158}, {"assignment": "bend of NH on three Al", "at": "N92", "modes": 1, "harmonic_per_cm": {"r²SCAN+rVV10": 1035, "rev-vdW-DF2": 1019, "PBEsol": 1030}, "harmonic_with_D_per_cm": 790, "normal_intensity_km_per_mol": {"r²SCAN+rVV10": 1.3, "rev-vdW-DF2": 1.9, "PBEsol": 1.4}}, {"assignment": "bend of NH on Al and Mo", "at": "N103", "share_percent": 50, "mixed_with": "antisymmetric Mo–O stretch of O on Mo (32%)", "modes": 1, "harmonic_per_cm": {"r²SCAN+rVV10": 1021, "rev-vdW-DF2": 994, "PBEsol": 996}}, {"assignment": "Mo–O stretch of O on Mo", "at": "O146", "share_percent": 67, "mixed_with": "bend of NH on Al and Mo (18%)", "modes": 1, "harmonic_per_cm": {"r²SCAN+rVV10": 989, "rev-vdW-DF2": 961, "PBEsol": 962}, "harmonic_with_D_per_cm": 995, "bond_Å": {"r²SCAN+rVV10": 1.695, "rev-vdW-DF2": 1.707, "PBEsol": 1.698}, "force_constant_eV_per_Å2": 47.5}, {"assignment": "bend of NH on three Al", "at": "N92", "share_percent": 70, "mixed_with": "Mo–O stretch of O on Mo (17%)", "modes": 1, "harmonic_per_cm": {"r²SCAN+rVV10": 975, "rev-vdW-DF2": 955, "PBEsol": 970}}, {"assignment": "wag of NH₂ on Al and Mo", "at": "N97", "share_percent": 65, "mixed_with": "twist of NH₂ on Al and Mo (20%)", "modes": 1, "harmonic_per_cm": {"r²SCAN+rVV10": 938, "rev-vdW-DF2": 927, "PBEsol": 914}, "harmonic_with_D_per_cm": 736}, {"assignment": "Mo–O stretch of O on Mo", "at": "O147", "share_percent": 34, "mixed_with": "twist of NH₂ on Al and Mo (25%); bend of NH on three Al (15%)", "modes": 1, "harmonic_per_cm": {"r²SCAN+rVV10": 900, "rev-vdW-DF2": 884, "PBEsol": 875}, "bond_Å": {"r²SCAN+rVV10": 1.731, "rev-vdW-DF2": 1.744, "PBEsol": 1.738}, "force_constant_eV_per_Å2": 39.3}, {"assignment": "antisymmetric Mo–O stretch of O on Mo", "at": "O147", "share_percent": 38, "mixed_with": "twist of NH₂ on Al and Mo (33%)", "modes": 1, "harmonic_per_cm": {"r²SCAN+rVV10": 885, "rev-vdW-DF2": 865, "PBEsol": 860}, "bond_Å": {"r²SCAN+rVV10": 1.727, "rev-vdW-DF2": 1.74, "PBEsol": 1.734}, "force_constant_eV_per_Å2": 40.2}, {"assignment": "Al–N stretch of NH on Al and Mo", "at": "N103", "share_percent": 37, "mixed_with": "Mo–N stretch of NH on Al and Mo (35%)", "modes": 1, "harmonic_per_cm": {"r²SCAN+rVV10": 813, "rev-vdW-DF2": 791, "PBEsol": 791}, "bond_Å": {"r²SCAN+rVV10": 1.842, "rev-vdW-DF2": 1.856, "PBEsol": 1.854}, "force_constant_eV_per_Å2": 12.5}, {"assignment": "rock of NH₂ on Al", "at": "N100 N106", "share_percent": 63, "mixed_with": "Al–N stretch of NH₂ on Al (17%)", "modes": 2, "harmonic_per_cm": {"r²SCAN+rVV10": 756, "rev-vdW-DF2": 741, "PBEsol": 760}, "range_per_cm": [756, 767]}, {"assignment": "Al–N stretch of NH₂ on Al", "at": "N100 N106 N109 N112", "share_percent": 63, "mixed_with": "rock of NH₂ on Al (15%); motion of the slab's own bonds (15%)", "modes": 5, "harmonic_per_cm": {"r²SCAN+rVV10": 745, "rev-vdW-DF2": 726, "PBEsol": 722}, "range_per_cm": [724, 763], "by_field_per_cm": {"normal": 756, "in_plane": 744}, "harmonic_with_D_per_cm": 691, "bond_Å": {"r²SCAN+rVV10": 1.822, "rev-vdW-DF2": 1.836, "PBEsol": 1.835}, "force_constant_eV_per_Å2": 16.0}, {"assignment": "wag of NH₂ on Al", "at": "N100 N106", "share_percent": 46, "mixed_with": "rock of NH₂ on Al (18%)", "modes": 3, "harmonic_per_cm": {"r²SCAN+rVV10": 674, "rev-vdW-DF2": 678, "PBEsol": 679}, "range_per_cm": [648, 681], "harmonic_with_D_per_cm": 517}, {"assignment": "Al–N stretch of NH₂ on Al and Mo", "at": "N97", "share_percent": 40, "mixed_with": "wag of NH₂ on Al (18%)", "coupling_percent": 4, "modes": 2, "harmonic_per_cm": {"r²SCAN+rVV10": 637, "rev-vdW-DF2": 625, "PBEsol": 626}, "range_per_cm": [636, 650], "bond_Å": {"r²SCAN+rVV10": 1.901, "rev-vdW-DF2": 1.915, "PBEsol": 1.911}, "force_constant_eV_per_Å2": 10.2}, {"assignment": "rock of NH₂ on Al and Mo", "at": "N97", "share_percent": 61, "coupling_percent": 6, "modes": 1, "harmonic_per_cm": {"r²SCAN+rVV10": 608, "rev-vdW-DF2": 599, "PBEsol": 598}, "normal_intensity_km_per_mol": {"r²SCAN+rVV10": 0.2, "rev-vdW-DF2": 1.0, "PBEsol": 1.1}}, {"assignment": "wag of NH₂ on Al", "at": "N109", "share_percent": 44, "mixed_with": "bend of NH on Al and Mo (25%)", "coupling_percent": 4, "modes": 1, "harmonic_per_cm": {"r²SCAN+rVV10": 591, "rev-vdW-DF2": 580, "PBEsol": 586}, "normal_intensity_km_per_mol": {"r²SCAN+rVV10": 0.2, "rev-vdW-DF2": 0.0, "PBEsol": 0.1}}, {"assignment": "Mo–Cl stretch of Cl on Mo", "at": "Cl148", "coupling_percent": 18, "modes": 1, "harmonic_per_cm": {"r²SCAN+rVV10": 313, "rev-vdW-DF2": 306, "PBEsol": 312}, "harmonic_with_D_per_cm": 311, "bond_Å": {"r²SCAN+rVV10": 2.382, "rev-vdW-DF2": 2.39, "PBEsol": 2.373}, "force_constant_eV_per_Å2": 6.9}], "strongest_left_out_for_their_coupling": ["torsion of NH₂ on Al", "Mo–N stretch of NH₂ on Al and Mo", "antisymmetric Al–N stretch of NH on three Al", "bend of NH on Al and Mo", "symmetric Al–N stretch of NH on three Al", "skeletal bend at Mo on Cl, two N and two O"], "agreement": "rev-vdW-DF2's wavenumbers lie a mean 2.3% below r²SCAN+rVV10's, and it agrees on the order of 57 of 57 pairs of bands 20 to 200 cm⁻¹ apart. PBEsol's wavenumbers lie a mean 2.2% below r²SCAN+rVV10's, and it agrees on the order of 56 of 57 pairs of bands 20 to 200 cm⁻¹ apart."}, "difference_spectrum": {"about": "r²SCAN+rVV10's harmonic spectrum of the moving groups alone, after the step less before, for a field along the normal, with Gaussian lines 20 cm⁻¹ wide at half height. A band that only shifts makes a loss beside a gain, though one of the two can be too low or too weak to be listed. Gases aren't included. Nor are any groups that were held, whose intensities can change by as much or more, as an adsorbate screens or turns them.", "peaks": [{"per_cm": 3555, "loss": 1.7, "mostly": "antisymmetric N–H stretch of weakly hydrogen-bonded NH₂ on Al"}, {"per_cm": 3522, "mostly": "antisymmetric N–H stretch of weakly hydrogen-bonded NH₂ on Al"}, {"per_cm": 3470, "mostly": "symmetric N–H stretch of weakly hydrogen-bonded NH₂ on Al"}, {"per_cm": 3433, "mostly": "symmetric N–H stretch of weakly hydrogen-bonded NH₂ on Al"}, {"per_cm": 3297, "mostly": "N–H stretch of weakly hydrogen-bonded NH on three Al"}, {"per_cm": 3202, "mostly": "N–H stretch of hydrogen-bonded NH on three Al"}, {"per_cm": 1575, "mostly": "scissor of NH₂ on Al"}, {"per_cm": 1555, "mostly": "scissor of NH₂ on Al"}]}, "run_times": ["r²SCAN+rVV10 relaxation in VASP, after a rough warm-up in PBEsol, 2 runs (144 to 147 atoms): 858 to 1,478 s each on 32 vCPUs (AMD EPYC).", "r²SCAN+rVV10 force constants and dipole derivatives by finite differences in VASP, after a rough warm-up in PBEsol, 12 runs (144 to 147 atoms): 1,286 to 10,025 s each on 32 vCPUs (AMD EPYC, Intel Xeon).", "r²SCAN+rVV10 forces in two fields along the normal in VASP, after a rough warm-up in PBEsol, 2 runs (144 to 147 atoms): 527 to 759 s each on 32 vCPUs (AMD EPYC, Intel Xeon).", "rev-vdW-DF2 relaxation in VASP, after a rough warm-up in PBEsol, 2 runs (144 to 147 atoms): 1,124 to 1,131 s each on 16 vCPUs (AMD EPYC).", "rev-vdW-DF2 force constants and dipole derivatives by finite differences in VASP, after a rough warm-up in PBEsol, 12 runs (144 to 147 atoms): 1,232 to 7,021 s each on 16 vCPUs (AMD EPYC, Intel Xeon).", "rev-vdW-DF2 forces in two fields along the normal in VASP, after a rough warm-up in PBEsol, 2 runs (144 to 147 atoms): 452 to 634 s each on 16 vCPUs (AMD EPYC).", "PBEsol relaxation in VASP, after a rough warm-up in PBEsol, 2 runs (144 to 147 atoms): 470 to 912 s each on 16 vCPUs (AMD EPYC).", "PBEsol force constants and dipole derivatives by finite differences in VASP, after a rough warm-up in PBEsol, 12 runs (144 to 147 atoms): 578 to 3,616 s each on 16 vCPUs (AMD EPYC, Intel Xeon).", "PBEsol Born charges by perturbation theory in VASP, after a rough warm-up in PBEsol, 2 runs (144 to 147 atoms): 2,312 to 2,827 s each on 16 vCPUs (AMD EPYC).", "PBEsol forces in two fields along the normal in VASP, after a rough warm-up in PBEsol, 2 runs (144 to 147 atoms): 374 to 396 s each on 16 vCPUs (AMD EPYC)."]}